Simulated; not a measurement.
{"formula": "SrGaNbO5", "space_group": "C2/c", "property": "large polarons", "method": {"name": "r²SCAN, by Fröhlich's model and Feynman's solution of it, from the band masses, the Born charges and the vibrations at Γ", "program": "dft", "known_error": "In our tests on six simple semiconductors and halides, the electrons' coupling lay within 20% of the value that follows from measurements in five (listed by Devreese, arXiv:cond-mat/0004497) and was half of it in CuCl (whose measured phonon we took from memory), and holes, edges of d or f bands and compounds of Pb, Bi or Po weren't tested."}, "notes": ["The remaining notes are on the crystal's structure and ground state.", "In a wide-gap oxide of Ti, V, Nb, Ta, Mo or W, the gap in r²SCAN is typically 0 to 15% below the measured edge of absorption, by our tests."], "values": {"electron_frohlich_coupling": null, "electron_polaron_binding_meV": null, "electron_polaron_mass_m_e": null, "hole_frohlich_coupling": null, "hole_polaron_binding_meV": null, "hole_polaron_mass_m_e": null, "mean_longitudinal_polar_phonon_meV": null}, "structure": {"cell": {"a": 6.91, "b": 9.245, "c": 7.484, "beta": 113.98}, "sites": [["Sr", "4e", 0, 0.3299, 0.25], ["Ga", "4e", 0, 0.6865, 0.25], ["Nb", "4a", 0, 0, 0], ["O", "4e", 0, 0.0617, 0.25], ["O", "8f", 0.0965, 0.2013, 0.6], ["O", "8f", 0.2003, 0.4401, 0.913]], "relaxed_in": "r²SCAN", "starting_structure": "a calculated one from the Alexandria database"}, "ground_state": {"method": "r²SCAN", "program": "dft", "energy_above_hull_meV_per_atom": 9, "magnetic_order": "none"}, "notes_on_the_results": {"notes": ["A vibration at Γ is too near zero to tell whether the crystal would distort. It lies at 23i cm⁻¹, and its kinetic energy is 64% Nb, 22% O and 14% Ga. The model can't be solved with that vibration. ε∞, which doesn't depend on the vibrations, is 4.17."]}, "run_times": {"this_property": ["r²SCAN DFPT Γ-point phonons, permittivity and Born charges with their ground state (16 atoms, 45 k-points, further k-points of its own for the field's response): 22 s on 16 vCPUs (AMD EPYC).", "r²SCAN DFPT Γ-point phonons with their ground state (16 atoms, 180 k-points): 59 s on 16 vCPUs (AMD EPYC).", "r²SCAN single point with band energies, 2 runs (16 atoms, 45 k-points): 10 s (bands at 105 k-points) and 15 s (bands at 197 k-points) on 16 vCPUs (AMD EPYC).", "r²SCAN single point with band energies (16 atoms, 45 k-points, bands at 1 k-point): 10 s on 4 vCPUs (AMD EPYC).", "Together these used 29 vCPU-minutes."]}}